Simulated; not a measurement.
{"guest": "Ti", "face": "Ir(211)", "about": "Ti in place of Ir, from the face inwards. That bears on whether it gathers at the face of a growing film of Ir, or is buried in it. The face was cut from the crystal with a = 3.86 Å. It has (111) terraces three atoms wide, between (100) steps.", "method": "Plane-wave PAW DFT in VASP 6.6.1, with its usual datasets at 450 eV. rev-vdW-DF2 made the structures, from the proposals of the learned potential PET-MAD. RPBE, BEEF-vdW and r²SCAN+rVV10 are single points on those, with all lengths scaled to each one's own lattice. The face is an ideal one, in a small cell with no other defect, and energies are electronic unless they say otherwise. The slab is Ir56, 10.1 Å thick with its lowest 16 atoms held, in a cell of 0.73 nm² by 23.7 Å. Its k-mesh is 3×3 for structures and 4×4 shifted for energies, which are extrapolated from a Gaussian smearing of 0.2 eV, and have a dipole correction. The slab's runs have no spin, and each state was tested for a magnet from one start in rev-vdW-DF2. Against rev-vdW-DF2's, lengths are +0.7% in RPBE, +0.6% in BEEF-vdW, -0.4% in r²SCAN+rVV10. The guest is counted from solid Ti, and the atom that it replaces from solid Ir.", "search": "One Ir atom was replaced in each of 4 of its planes. At each site, PET-MAD relaxed 32 starts up to 1.5 Å off the site, and DFT the lowest one or two that stayed within 2.4 Å of it and left the other atoms on theirs. Any structure in which whole planes of the film had slid was set aside, even if lower, since these values are for the unfaulted film. The guest may be lower between the atoms, on top of the face, or where a neighbour has filled the site, none of which is sought here, and nor is any barrier.", "known_errors": ["Our check against measurements, mostly quoted ones, had only lone atoms in pure metals, with no halogen and only two on a lattice site. It added the interstitials' zero-point energies. For the deepest H's energy against the enthalpy of solution in the bulk, in 14 cases (H), rev-vdW-DF2 was off by a mean 0.11 eV (24% of their mean size), and by 21% in the changes between them, which met our mark. The first figure is 42% in RPBE, 52% in BEEF-vdW and 23% in r²SCAN+rVV10. For the face's state against the deepest, beside the enthalpy of segregation, in 15 cases (C, S, Si and H), rev-vdW-DF2 was off by a mean 0.29 eV (23% of their mean size), and by 56% in the changes between them, which missed our mark. The first figure is 25% in RPBE, 25% in BEEF-vdW and 30% in r²SCAN+rVV10. Those on a lattice site were off by 0.70 eV (50%) and 0.75 eV (79%), against measurements that we had marked beforehand as weak.", "In random samples, the differences between a case's states and tops moved by a mean 0.01 eV (1% of their mean size) and at most 0.10 eV, in 174 cases, with two more k-points each way in rev-vdW-DF2. Lone atoms' formation energies then moved by a mean 0.01 eV (1% of their mean size) and at most 0.14 eV, in 171 cases. The Bader charges' grid wasn't tested.", "Our DFT code, a second code with its own datasets, differed on the energies between states and tops by a mean 0.02 eV (1% of their mean size) and at most 0.14 eV, in 122 cases, and in r²SCAN+rVV10 by a mean 0.02 eV (1% of their mean size) and at most 0.15 eV, in 122 cases. It didn't repeat the formation energies.", "On lattice sites, a larger slab moved those differences in rev-vdW-DF2 by a mean 0.11 eV (13% of their mean size) and at most 0.53 eV, in 18 cases, and the formation energies by a mean 0.09 eV (5% of their mean size) and at most 0.59 eV, in 20 cases.", "Between the atoms, a larger slab moved those differences in rev-vdW-DF2 by a mean 0.08 eV (4% of their mean size) and at most 0.37 eV, in 9 cases, and the formation energies by a mean 0.05 eV (4% of their mean size) and at most 0.20 eV, in 9 cases.", "With three times the starts, on the same potential, 1 of 119 states and 1 of 15 tops were new or over 0.05 eV lower."], "sites": [{"site_under_the_outermost_atoms_Å": 0.0, "the_guest_lies": "in the site", "formation_energy_eV": {"rev-vdW-DF2": -2.52, "RPBE": -2.31, "BEEF-vdW": -2.32, "r²SCAN+rVV10": -2.68, "range": "0.37 eV, 15% of their mean size", "signs": "agree"}, "energy_over_that_at_4.6_Å_eV": {"rev-vdW-DF2": -0.01, "RPBE": 0.11, "BEEF-vdW": 0.11, "r²SCAN+rVV10": 0.03, "range": "0.12 eV, of values near zero", "signs": "too near zero to tell"}, "in_rev-vdW-DF2": {"move_off_the_site_Å": 0.12, "height_over_the_clean_face's_outermost_atoms_Å": 0.04, "nearest_neighbours_Å": {"Ir": [2.59, 2.6, 2.61, 2.74, 2.74, 2.79, 2.79]}, "bader_charge_e": 1.36, "largest_move_of_a_film_atom_Å": 0.07, "it_and_its_neighbours_Å": "Ti 0.00 0.00 0.04; Ir -0.85 -1.03 -2.18; Ir 0.84 1.04 -2.18; Ir 1.70 -1.39 -1.36; Ir -2.61 0.39 -0.72; Ir -0.90 2.48 -0.72; Ir -1.87 -2.07 0.01; Ir 1.66 2.25 0.01"}}, {"site_under_the_outermost_atoms_Å": 0.7, "the_guest_lies": "in the site", "formation_energy_eV": {"rev-vdW-DF2": -2.7, "RPBE": -2.54, "BEEF-vdW": -2.56, "r²SCAN+rVV10": -2.9, "range": "0.36 eV, 13% of their mean size", "signs": "agree"}, "energy_over_that_at_4.6_Å_eV": {"rev-vdW-DF2": -0.18, "RPBE": -0.12, "BEEF-vdW": -0.13, "r²SCAN+rVV10": -0.19, "range": "0.07 eV, 45% of their mean size", "signs": "agree"}, "in_rev-vdW-DF2": {"move_off_the_site_Å": 0.07, "height_over_the_clean_face's_outermost_atoms_Å": -0.64, "nearest_neighbours_Å": {"Ir": [2.58, 2.58, 2.7, 2.7, 2.73, 2.73, 2.74, 2.76, 2.76]}, "bader_charge_e": 1.44, "largest_move_of_a_film_atom_Å": 0.06, "it_and_its_neighbours_Å": "Ti 0.00 0.00 -0.64; Ir 2.48 -0.29 0.02; Ir 0.78 -2.37 0.02; Ir -0.87 -1.03 -2.98; Ir 0.83 1.06 -2.98; Ir -0.88 2.48 -1.40; Ir -2.60 0.36 -1.40; Ir 1.73 -1.41 -2.24; Ir -1.74 -2.14 -0.71; Ir 1.75 2.14 -0.71"}}, {"site_under_the_outermost_atoms_Å": 2.2, "the_guest_lies": "in the site", "formation_energy_eV": {"rev-vdW-DF2": -3.02, "RPBE": -2.91, "BEEF-vdW": -2.93, "r²SCAN+rVV10": -3.25, "range": "0.34 eV, 11% of their mean size", "signs": "agree"}, "energy_over_that_at_4.6_Å_eV": {"rev-vdW-DF2": -0.5, "RPBE": -0.49, "BEEF-vdW": -0.5, "r²SCAN+rVV10": -0.55, "range": "0.06 eV, 12% of their mean size", "signs": "agree"}, "in_rev-vdW-DF2": {"move_off_the_site_Å": 0.07, "height_over_the_clean_face's_outermost_atoms_Å": -2.18, "nearest_neighbours_Å": {"Ir": [2.55, 2.55, 2.67, 2.71, 2.71, 2.72, 2.73, 2.73, 2.76, 2.76, 2.76, 2.76]}, "bader_charge_e": 1.45, "largest_move_of_a_film_atom_Å": 0.03, "it_and_its_neighbours_Å": "Ti 0.00 0.00 -2.18; Ir 0.81 1.07 -0.01; Ir -0.89 -1.01 -0.01; Ir -1.72 1.40 -0.70; Ir -1.69 -2.12 -2.24; Ir 1.74 2.08 -2.24; Ir 1.72 -1.41 -3.75; Ir -0.86 2.45 -3.03; Ir -2.58 0.35 -3.03; Ir -0.85 -1.07 -4.58; Ir 0.88 1.05 -4.58; Ir 0.89 -2.49 -1.39; Ir 2.62 -0.37 -1.39"}}, {"site_under_the_outermost_atoms_Å": 4.6, "the_guest_lies": "in the site", "formation_energy_eV": {"rev-vdW-DF2": -2.51, "RPBE": -2.42, "BEEF-vdW": -2.43, "r²SCAN+rVV10": -2.71, "range": "0.29 eV, 12% of their mean size", "signs": "agree"}, "in_rev-vdW-DF2": {"move_off_the_site_Å": 0.02, "height_over_the_clean_face's_outermost_atoms_Å": -4.59, "nearest_neighbours_Å": {"Ir": [2.69, 2.69, 2.7, 2.7, 2.7, 2.7, 2.7, 2.71, 2.73, 2.73, 2.73, 2.73]}, "bader_charge_e": 1.43, "largest_move_of_a_film_atom_Å": 0.03, "it_and_its_neighbours_Å": "Ti 0.00 0.00 -4.59; Ir -0.83 -1.07 -2.26; Ir 0.88 1.02 -2.26; Ir -0.83 -1.07 -6.92; Ir 0.88 1.03 -6.92; Ir -1.71 1.40 -3.04; Ir -0.85 2.45 -5.36; Ir -2.57 0.34 -5.36; Ir 1.73 -1.41 -6.13; Ir 2.58 -0.36 -3.78; Ir 0.86 -2.46 -3.78; Ir -1.71 -2.12 -4.59; Ir 1.74 2.10 -4.59"}}], "run_times": ["rev-vdW-DF2 single points on a crystal at several volumes in VASP, 2 runs (1 to 2 atoms): 359 to 539 s each on 16 vCPUs (AMD EPYC).", "RPBE single points on a crystal at several volumes in VASP, 2 runs (1 to 2 atoms): 35 to 63 s each on 16 vCPUs (AMD EPYC).", "BEEF-vdW single points on a crystal at several volumes in VASP, 2 runs (1 to 2 atoms): 226 to 542 s each on 16 vCPUs (AMD EPYC, Intel Xeon).", "r²SCAN+rVV10 single points on a crystal at several volumes in VASP, 2 runs (1 to 2 atoms): 80 to 160 s each on 16 vCPUs (AMD EPYC).", "a search with the learned potential PET-MAD, 5 runs (56 atoms): 45 to 70 s each on 16 vCPUs (AMD EPYC).", "rev-vdW-DF2 relaxation of a slab in VASP, with the learned potential PET-MAD choosing the steps, 6 runs (56 atoms): 757 to 2,037 s each on 16 vCPUs (AMD EPYC, Intel Xeon).", "rev-vdW-DF2 single point on a slab in VASP, with Bader's charges by critic2, 5 runs (56 atoms): 515 to 2,311 s each on 16 vCPUs (AMD EPYC, Intel Xeon).", "RPBE, BEEF-vdW and r²SCAN+rVV10 single points on a slab in VASP, 5 runs (56 atoms): 1,993 to 5,028 s each on 16 vCPUs (AMD EPYC, Intel Xeon).", "rev-vdW-DF2 test for spin in VASP, 5 runs (56 atoms): 1,314 to 2,526 s each on 16 vCPUs (AMD EPYC, Intel Xeon)."]}